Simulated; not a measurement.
{"formula": "Be3Mn4Si3O12S", "space_group": "P-43n", "property": "the elastic constants, and the bulk, shear and Young's moduli", "method": {"name": "small strains, starting from the crystal as relaxed in r²SCAN", "program": "VASP 6.6.1", "run_in": "r²SCAN", "as_run": ["VASP strained the relaxed crystal, in r²SCAN."], "in_general": "The cell is strained slightly along each independent direction, its atoms are relaxed, and the elastic constants are read from the stresses, in the ground state's own method and magnetic order. The moduli are Hill's means for a dense polycrystal at 0 K. They say how a perfect crystal gives at first, and nothing of when it yields or breaks. Our DFT code, VASP or ABINIT gives the forces and stresses, and our own scripts fit the constants to them. Outside our DFT code they also relax the atoms, and they correct VASP's stress for its cutoff."}, "notes": ["VASP strained the relaxed crystal, in r²SCAN."], "values": {"bulk_modulus_in_GPa": 120, "shear_modulus_in_GPa": 46, "Young's_modulus_in_GPa": 123}, "structure": {"cell": {"a": 8.264}, "sites": [["Be", "6c", 0.25, 0.5, 0], ["Mn", "8e", 0.1689, 0.1689, 0.1689], ["Si", "6d", 0.25, 0, 0.5], ["O", "24i", 0.0852, 0.3597, 0.6407], ["S", "2a", 0, 0, 0]], "relaxed_in": "r²SCAN", "starting_structure": "a calculated one from the Materials Project"}, "notes_on_the_results": {"notes": ["Elastic constants in GPa (atoms relaxed under strains of about 1%, averaged over magnetic domains): C₁₁ = 169, C₁₂ = 95.7, C₄₄ = 54.2.", "A polycrystal, by Hill's mean: bulk modulus 120 GPa, shear modulus 46.3 GPa, Young's modulus 123 GPa, Poisson's ratio 0.33."]}, "run_times": {"this_calculation": ["The learned potential PET-OMat, finite-difference Hessian to precondition DFT's relaxation, 5 runs (46 atoms): 10 to 20 s each on 4 vCPUs (Intel Xeon), summing to 72 s.", "VASP, r²SCAN relaxation in a fixed cell for the elastic constants, 5 runs (46 atoms, 36 k-points, spin-polarised): from 20 min (2 steps) to 64 min (4 steps) on 32 vCPUs, summing to 3.7 h.", "Together these used 117 vCPU-hours."]}}